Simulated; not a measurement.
{"formula": "V4Mn5Al", "space_group": "P4/mmm", "property": "magnetic moments under pressure", "method": {"name": "r²SCAN, from cells of slightly less and more volume with the shape and atoms relaxed, at 0 K", "program": "dft", "known_error": "In our tests of r²SCAN on three strongly magnetic metals, the net moment's fall with pressure was within 12% of the measured one in two of them, but three times too small in YFe₂, and in 29 crystals whose d ln m/d ln V was 1 or more, another meta-GGA found no magnetic order in half, and typically differed by a factor of two in the rest."}, "notes": ["r²SCAN can give V, Cr or Mn moments that are too large, or that the real metal lacks, and may then make it far too soft. In one test, on ten metals in which a third or more of the atoms were of those elements and had at least 1 μB, three bulk moduli were 24 to 43% below the measured ones, and the rest within 18%.", "The remaining notes are on the crystal's structure and ground state.", "r²SCAN can give a metal moments that are too large, or that the real one lacks, and can choose the wrong order.", "r²SCAN's large moments on V or Mn made several metals' volumes over 5% too large in our tests."], "caution": "Some of these results are doubtful; see the notes after them.", "values": {"log_moment_slope_with_log_volume": 1.49, "hydrostatic_bulk_modulus_GPa": 81.8}, "structure": {"cell": {"a": 3.021, "c": 14.885}, "sites": [["V", "2g", 0, 0, 0.1007], ["V", "2g", 0, 0, 0.3029], ["Mn", "1c", 0.5, 0.5, 0], ["Mn", "2h", 0.5, 0.5, 0.1992], ["Mn", "2h", 0.5, 0.5, 0.3954], ["Al", "1b", 0, 0, 0.5]], "relaxed_in": "r²SCAN", "starting_structure": "a calculated one from the Alexandria database"}, "ground_state": {"method": "r²SCAN", "program": "dft", "energy_above_hull_meV_per_atom": 26, "magnetic_order": "ferrimagnetic"}, "notes_on_the_results": {"notes": ["With 2% less and more volume (steps of 0.02 in ln V), and the shape and atoms relaxed, in the same magnetic order, the pressure changes by +1.61 and −1.67 GPa, which is a bulk modulus of 81.8 GPa. Each 1% of volume changes a by 0.34% and c by 0.32%.", "The integral of the spin density's size, which is 2.55 μB per atom, changes by −3.16% when squeezed and by +2.82% when stretched, so d ln m/d ln V is 1.49. The net moment changes by −0.231 and +0.158 μB per formula unit.", "Its elastic constants didn't settle whether the structure is mechanically stable, and these results are for it with its symmetry kept."]}, "run_times": {"this_property": ["r²SCAN relaxation in a fixed cell, 7 runs (10 atoms, 676 k-points, spin-polarised): from 16 s (1 step) to 39 s (4 steps) on 16 vCPUs (AMD EPYC), summing to 3.1 min."]}}